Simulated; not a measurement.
{"formula": "Tb3WO6(BO3)", "space_group": "P6_3", "property": "orbital make-up of the electronic states", "method": {"name": "r²SCAN, with Löwdin's projections of the states", "program": "our DFT code", "known_error": "In our tests on 61 crystals, our DFT code and VASP agreed within 0.05 eV on a centre and 1 point on a share nine times in ten, but another choice of orbitals often changes a share by 10 to 60% of itself, and typically moves a centre by 0.1 eV, or by 0.3 for an early metal's d and 0.7 for a metal's p."}, "notes": ["Our DFT code projects the states on free atoms' orbitals, made orthogonal by Löwdin's method, and our own script averages over energy, so counts and shares are approximate.", "A shell's centre is the mean energy of the middle 80% of its filled states, over all its element's atoms, and its marks are the means around their 10% and 90% points. Its count includes its share of the bonds, so a formally empty shell has one too.", "What a shell has below the lowest energy that is counted, as in the 2s bands of N, O and F, is left out, so its count can be short.", "Energies are from the valence-band top, and states are counted down to −12 eV. A shell may have gaps between its marks, so its centre is a mean and needn't be a level. Weight in a distant band can pull a mark far out, and the centre too.", "The shares of the highest filled and the lowest empty state are means over any states that are degenerate with them. Those within 0.3 eV can differ, since a flatter band nearby can outweigh that state.", "The rest of the states lies in shells that aren't named, such as most elements' outer s, or in no orbital, as between the atoms. Most metals' empty p shells aren't projected on, so their neighbours' counts and shares take in part of that weight.", "The d shell of Tb is wide enough to take in part of the neighbours' states, so its weight in the filled states can be too high.", "These states are calculated without spin–orbit coupling, which would split W 5d.", "The remaining notes are on the crystal's structure and ground state.", "Tb is calculated as trivalent, with its 4f electrons held in the core, so their moment and levels are left out. Its PAW file is pslibrary's, regenerated with an added f projector that was set by agreement with VASP.", "Tb's filled 4f level can really lie above the anions' bands, and narrow the gap greatly.", "The gap in r²SCAN is usually too narrow, unless a real 4f level lies inside it.", "The ground state's values with spin–orbit coupling are our DFT code's without it, plus the changes that VASP finds in r²SCAN, since our DFT code can't add it with our PAW files that hold 4f electrons in the core."], "values": {"filled_shells": {"Tb 5d": {"electrons_per_atom": 1.1, "centre_eV": -2.67, "lower_mark_eV": -4.9, "upper_mark_eV": -0.7}, "W 5d": {"electrons_per_atom": 3.0, "centre_eV": -4.07, "lower_mark_eV": -4.7, "upper_mark_eV": -2.5}, "B 2p": {"electrons_per_atom": 1.0, "centre_eV": -4.31, "lower_mark_eV": -5.4, "upper_mark_eV": -2.4}, "O 2p": {"electrons_per_atom": 4.9, "centre_eV": -2.08, "lower_mark_eV": -4.6, "upper_mark_eV": -0.4}}, "shares_within_0.3_eV_of_the_valence_band_top_percent": {"O 2p": 95, "Tb 5d": 3, "the rest": 2}, "shares_within_0.3_eV_of_the_conduction_band_bottom_percent": {"W 5d": 63, "O 2p": 21, "Tb 5d": 8, "the rest": 7}, "shares_of_the_highest_filled_state_percent": {"O 2p": 96, "Tb 5d": 2, "the rest": 2}, "shares_of_the_lowest_empty_state_percent": {"W 5d": 65, "O 2p": 18, "Tb 5d": 8, "B 2p": 1, "the rest": 8}}, "structure": {"cell": {"a": 8.478, "c": 5.363}, "sites": [["Tb", "6c", 0.0833, 0.358, 0], ["W", "2b", "1/3", "2/3", 0.458], ["B", "2a", 0, 0, 0.3368], ["O", "6c", 0.0523, 0.181, 0.3462], ["O", "6c", 0.1337, 0.619, 0.2245], ["O", "6c", 0.1977, 0.7315, 0.6653]], "relaxed_in": "r²SCAN", "starting_structure": "a calculated one from the Materials Project"}, "ground_state": {"method": "r²SCAN", "program": "our DFT code", "energy_above_hull_meV_per_atom": 3, "magnetic_order_without_4f_moments": "none"}, "run_times": {"this_property": ["Our DFT code, r²SCAN single point with density of states (28 atoms, 80 k-points, 704-point k-mesh for the density of states): 51 s on 16 vCPUs (AMD EPYC)."]}}